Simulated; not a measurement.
{"material": "amorphous Sr₀.₆Ta₀.₄O₁.₆ on Si", "family": "amorphous insulators on silicon, germanium and other cubic channels", "design": {"channel": "Si", "host": "Sr", "guest": "Ta", "share": 0.4, "nitrogen": 0}, "what": "one periodic stack of amorphous Sr₀.₆Ta₀.₄O₁.₆ and Si(001), with two interfaces", "formula": "Sr24Ta16O80Si88", "method": "A stack is periodic, with two abrupt interfaces on Si(001), and has no native oxide, interlayer, hydrogen or fixed charge. The insulator has just enough extra anions to take the electrons of the faces' cut bonds. The insulator was melted and quenched between the faces by the learned potential PET-MAD, with every mass set to 25 u, under restraints that keep the channel whole, its back bonds free of anions, the anions apart and the film unpolarised. Then r²SCAN relaxed it for up to about eight steps at one k-point, with the channel's inner planes held, and lined up the two sides by the potentials at their atoms. The insulator's edges are medians over 6 cells of the glass alone, which PET-MAD quenched and r²SCAN relaxed. They are from PBE0 with 1/ε∞ of exact exchange, in one snapshot of PET-MAD's zero-point and 300 K vibrations. The channel's edges are HSE06's at r²SCAN's lattice, with the valence edge raised as spin–orbit coupling raises r²SCAN's. The code is our DFT code, but for the channel's lattice and spin–orbit shift and the glass's ε∞, which are VASP's.", "check_against_measurements": {"summary": "This method failed its check, against internal photoemission from one group on 12 channels and photoemission from seven groups on silicon. Between channels, a change in the insulator's conduction edge over the channel's valence edge was 0.68 eV off (root mean square), where 0.5 was allowed and predicting no change gives 0.70. A change of insulator was 0.69 eV off for electrons, against 0.64, and 0.87 for holes, against 0.92. Without silica, both were about twice as far off as predicting no change. Against internal photoemission, the conduction edges of insulators other than silica lay 0.5 eV too low on silicon, on average, and 0.5 eV too high on germanium. Barriers for holes were 0.7 eV too high on average, and Al₂O₃'s and HfO₂'s on silicon 0.9 to 2.3 eV too high. Nine of the alloy channels weren't compared, SiGe among them. The channel's gap, which the barrier for electrons subtracts, is unchecked, as are the density, the permittivity and the bonds.", "properties": {}}, "caveats": ["The potential feels no long-range field, and it sets where the ions near the interface end up, and so the interface's dipole. Melting eight pairs again in r²SCAN moved their mean barriers by up to 0.7 eV, and the standard errors leave that out.", "A stack has a gap if r²SCAN gives it over 0.3 eV at its one k-point. The others are averaged in, and the mean is unsound if they are the majority.", "By our own rule, a cell is partly crystallised if its cations' strongest Bragg peak is over half a perfect crystal's. Glassy ones have 0.15 to 0.4 of it, and some lie between.", "The hybrid's gaps of these glasses can miss those of real films by about 2 eV either way. Silica's is 9.9 eV against a measured 8.9 (Afanas'ev and Stesmans, 2000)."], "this_stack": {"electron_barrier_ev": 0.985, "hole_barrier_ev": 4.064, "r2scan_gap_at_one_k_point_ev": 1.135}, "mean_of_all_stacks": {"electron_barrier_ev": 1.195, "hole_barrier_ev": 3.852, "percent_with_a_gap": 100.0}, "partly_crystallised": false, "strongest_bragg_peak_of_the_cations": 0.359, "mean_atom_of_the_channel_faces": {"bonds_to_insulator_anions": 2.0, "bonds_to_insulator_cations": 0.0, "bonds_along_the_face": 0.0, "share_with_under_four_bonds": 0.0}, "largest_force_left_ev_angstrom": 0.072, "quench_ps": 13.8, "structure_from_learned_potential": {"lattice_angstrom": [[10.88, 0.0, 0.0], [0.0, 10.88, 0.0], [0.0, 0.0, 32.917]], "sites_fractional": [["Si", 0.0138, 0.0196, 0.4159], ["Si", 0.2279, 0.2187, 0.4123], ["Si", 0.9828, 0.4667, 0.4146], ["Si", 0.278, 0.7647, 0.4173], ["Si", 0.4808, 0.9765, 0.4119], ["Si", 0.7726, 0.2606, 0.4186], ["Si", 0.5259, 0.5048, 0.4154], ["Si", 0.7317, 0.7142, 0.4154], ["Si", 0.123, 0.3651, 0.3716], ["Si", 0.371, 0.1155, 0.3707], ["Si", 0.1251, 0.8701, 0.3757], ["Si", 0.3772, 0.6165, 0.3748], ["Si", 0.6305, 0.3651, 0.3741], ["Si", 0.8735, 0.1223, 0.3732], ["Si", 0.6276, 0.8654, 0.3737], ["Si", 0.8748, 0.6123, 0.3731], ["Si", 0.9959, 0.2461, 0.3301], ["Si", 0.2446, 0.9935, 0.3303], ["Si", 0.9984, 0.7469, 0.3328], ["Si", 0.2484, 0.4973, 0.332], ["Si", 0.4983, 0.247, 0.3319], ["Si", 0.7481, 0.9965, 0.332], ["Si", 0.4986, 0.7454, 0.3315], ["Si", 0.7474, 0.4949, 0.3307], ["Si", 0.125, 0.125, 0.2892], ["Si", 0.375, 0.375, 0.2892], ["Si", 0.125, 0.625, 0.2892], ["Si", 0.375, 0.875, 0.2892], ["Si", 0.625, 0.125, 0.2892], ["Si", 0.875, 0.375, 0.2892], ["Si", 0.625, 0.625, 0.2892], ["Si", 0.875, 0.875, 0.2892], ["Si", 0.0, 0.0, 0.2479], ["Si", 0.25, 0.25, 0.2479], ["Si", 0.0, 0.5, 0.2479], ["Si", 0.25, 0.75, 0.2479], ["Si", 0.5, 0.0, 0.2479], ["Si", 0.75, 0.25, 0.2479], ["Si", 0.5, 0.5, 0.2479], ["Si", 0.75, 0.75, 0.2479], ["Si", 0.125, 0.375, 0.2066], ["Si", 0.375, 0.125, 0.2066], ["Si", 0.125, 0.875, 0.2066], ["Si", 0.375, 0.625, 0.2066], ["Si", 0.625, 0.375, 0.2066], ["Si", 0.875, 0.125, 0.2066], ["Si", 0.625, 0.875, 0.2066], ["Si", 0.875, 0.625, 0.2066], ["Si", 0.0, 0.25, 0.1653], ["Si", 0.25, 0.0, 0.1653], ["Si", 0.0, 0.75, 0.1653], ["Si", 0.25, 0.5, 0.1653], ["Si", 0.5, 0.25, 0.1653], ["Si", 0.75, 0.0, 0.1653], ["Si", 0.5, 0.75, 0.1653], ["Si", 0.75, 0.5, 0.1653], ["Si", 0.125, 0.125, 0.1239], ["Si", 0.375, 0.375, 0.1239], ["Si", 0.125, 0.625, 0.1239], ["Si", 0.375, 0.875, 0.1239], ["Si", 0.625, 0.125, 0.1239], ["Si", 0.875, 0.375, 0.1239], ["Si", 0.625, 0.625, 0.1239], ["Si", 0.875, 0.875, 0.1239], ["Si", 0.9974, 0.0002, 0.081], ["Si", 0.2447, 0.2542, 0.081], ["Si", 0.9997, 0.4997, 0.0808], ["Si", 0.2435, 0.7539, 0.082], ["Si", 0.4933, 0.0066, 0.0811], ["Si", 0.7491, 0.2506, 0.0818], ["Si", 0.4992, 0.4998, 0.0834], ["Si", 0.7423, 0.7578, 0.0846], ["Si", 0.1188, 0.3738, 0.036], ["Si", 0.3653, 0.129, 0.0377], ["Si", 0.1172, 0.8713, 0.037], ["Si", 0.3694, 0.6248, 0.0441], ["Si", 0.6199, 0.3715, 0.0409], ["Si", 0.8719, 0.1279, 0.0395], ["Si", 0.62, 0.8807, 0.0412], ["Si", 0.8627, 0.6295, 0.0452], ["Si", 0.0065, 0.2308, 0.9932], ["Si", 0.2188, 0.022, 0.9958], ["Si", 0.9547, 0.7621, 0.9991], ["Si", 0.2698, 0.4862, 0.9993], ["Si", 0.4777, 0.2726, 0.9965], ["Si", 0.76, 0.987, 0.9989], ["Si", 0.5065, 0.7371, 0.0035], ["Si", 0.7202, 0.5281, 0.0043], ["O", 0.2344, 0.7144, 0.4609], ["Ta", 0.402, 0.4256, 0.5727], ["O", 0.339, 0.0563, 0.8676], ["O", 0.5776, 0.3825, 0.6594], ["O", 0.3884, 0.5533, 0.5331], ["O", 0.931, 0.3751, 0.8135], ["O", 0.6563, 0.3924, 0.8519], ["O", 0.6346, 0.6233, 0.6893], ["O", 0.6937, 0.172, 0.6265], ["O", 0.0454, 0.6815, 0.5381], ["O", 0.799, 0.4031, 0.6909], ["O", 0.4394, 0.6572, 0.8026], ["O", 0.281, 0.9052, 0.8117], ["Sr", 0.6278, 0.7542, 0.8392], ["O", 0.0768, 0.0449, 0.8036], ["Ta", 0.8513, 0.9667, 0.7516], ["O", 0.739, 0.9311, 0.7121], ["O", 0.6851, 0.9318, 0.6081], ["Sr", 0.7368, 0.292, 0.9229], ["O", 0.1422, 0.2637, 0.7372], ["O", 0.7738, 0.918, 0.8064], ["Ta", 0.7035, 0.0728, 0.8244], ["O", 0.4813, 0.9084, 0.7763], ["O", 0.4533, 0.7785, 0.9602], ["Sr", 0.2029, 0.7554, 0.9317], ["Ta", 0.529, 0.2038, 0.6451], ["Sr", 0.4883, 0.2276, 0.4835], ["O", 0.9855, 0.0699, 0.729], ["O", 0.1086, 0.1205, 0.9845], ["O", 0.7773, 0.4993, 0.9598], ["O", 0.3878, 0.2841, 0.6206], ["Sr", 0.3145, 0.3406, 0.6973], ["Sr", 0.2688, 0.7096, 0.5637], ["O", 0.8698, 0.4992, 0.8819], ["Sr", 0.7791, 0.7713, 0.6532], ["O", 0.9466, 0.2702, 0.9506], ["O", 0.3335, 0.3024, 0.5398], ["Ta", 0.8253, 0.6318, 0.9144], ["O", 0.5663, 0.9719, 0.8522], ["Sr", 0.8976, 0.2341, 0.5132], ["O", 0.2733, 0.967, 0.9548], ["Ta", 0.2701, 0.5996, 0.8429], ["O", 0.8633, 0.4529, 0.533], ["Sr", 0.4865, 0.0016, 0.9308], ["O", 0.1187, 0.6006, 0.8676], ["O", 0.3115, 0.4362, 0.8441], ["Ta", 0.1573, 0.104, 0.7534], ["Sr", 0.7719, 0.3828, 0.6164], ["O", 0.6593, 0.6448, 0.904], ["Ta", 0.1642, 0.0265, 0.8539], ["O", 0.79, 0.1315, 0.7778], ["Sr", 0.6146, 0.59, 0.5137], ["O", 0.2037, 0.6819, 0.7929], ["O", 0.8054, 0.6431, 0.589], ["Sr", 0.9095, 0.2978, 0.7427], ["O", 0.4423, 0.7907, 0.6054], ["O", 0.8695, 0.8837, 0.9867], ["O", 0.3111, 0.1369, 0.787], ["O", 0.2423, 0.553, 0.9571], ["Sr", 0.7243, 0.9557, 0.4818], ["O", 0.7153, 0.0349, 0.9551], ["O", 0.0237, 0.498, 0.6071], ["O", 0.8572, 0.7771, 0.886], ["Ta", 0.424, 0.0292, 0.8159], ["Sr", 0.9851, 0.7466, 0.8218], ["O", 0.3057, 0.5231, 0.6095], ["Sr", 0.4866, 0.3718, 0.8004], ["O", 0.2002, 0.5246, 0.6886], ["O", 0.5731, 0.42, 0.5697], ["O", 0.7857, 0.7505, 0.4594], ["O", 0.0467, 0.5254, 0.4537], ["O", 0.2927, 0.2749, 0.4515], ["Sr", 0.011, 0.7472, 0.4676], ["O", 0.9569, 0.8358, 0.7519], ["O", 0.2372, 0.0126, 0.7146], ["Ta", 0.9369, 0.5737, 0.5636], ["O", 0.5363, 0.037, 0.4518], ["Sr", 0.4103, 0.6374, 0.6639], ["O", 0.5324, 0.2276, 0.9538], ["O", 0.7927, 0.6282, 0.8143], ["O", 0.6229, 0.6155, 0.4286], ["O", 0.8116, 0.0395, 0.5432], ["Ta", 0.3465, 0.7744, 0.7754], ["Sr", 0.0596, 0.3734, 0.8792], ["Ta", 0.5412, 0.9012, 0.5768], ["O", 0.3831, 0.3887, 0.9866], ["O", 0.3606, 0.6841, 0.8816], ["Sr", 0.2658, 0.4864, 0.473], ["O", 0.0964, 0.8909, 0.8778], ["Sr", 0.4786, 0.9582, 0.7011], ["O", 0.9502, 0.9702, 0.4567], ["Ta", 0.7834, 0.4597, 0.8201], ["O", 0.4907, 0.4507, 0.4596], ["O", 0.0862, 0.1465, 0.8817], ["Ta", 0.8234, 0.065, 0.5992], ["Ta", 0.1057, 0.5965, 0.6495], ["O", 0.9296, 0.9648, 0.629], ["O", 0.4789, 0.4447, 0.7311], ["O", 0.9081, 0.2139, 0.5898], ["Sr", 0.9107, 0.9898, 0.9138], ["O", 0.6054, 0.6229, 0.9932], ["O", 0.7068, 0.4273, 0.7674], ["Ta", 0.6423, 0.4632, 0.7082], ["O", 0.9765, 0.6756, 0.6733], ["O", 0.6002, 0.8077, 0.5343], ["Sr", 0.0734, 0.8852, 0.6826], ["O", 0.5515, 0.1552, 0.8063], ["O", 0.3798, 0.8718, 0.4249], ["Sr", 0.3003, 0.1232, 0.5807], ["O", 0.964, 0.69, 0.9554], ["O", 0.4535, 0.0194, 0.5466], ["O", 0.3513, 0.7712, 0.7195], ["O", 0.4647, 0.0472, 0.629], ["O", 0.1189, 0.1233, 0.4282], ["O", 0.1878, 0.7381, 0.6342], ["O", 0.7816, 0.1272, 0.8697], ["Sr", 0.4702, 0.557, 0.9294], ["O", 0.8826, 0.3614, 0.4308], ["O", 0.7287, 0.2103, 0.4628], ["O", 0.492, 0.1774, 0.6984]]}, "structure_after_r2scan": {"lattice_angstrom": [[10.88, 0.0, 0.0], [0.0, 10.88, 0.0], [0.0, 0.0, 32.917]], "sites_fractional": [["Si", 0.0211, 0.0208, 0.4139], ["Si", 0.2322, 0.2214, 0.4122], ["Si", 0.9889, 0.4689, 0.4144], ["Si", 0.2819, 0.7702, 0.4167], ["Si", 0.4862, 0.9782, 0.4114], ["Si", 0.775, 0.2666, 0.4165], ["Si", 0.5298, 0.5094, 0.4139], ["Si", 0.7329, 0.723, 0.4139], ["Si", 0.1271, 0.3669, 0.3714], ["Si", 0.3754, 0.1181, 0.3711], ["Si", 0.131, 0.8726, 0.3744], ["Si", 0.3787, 0.6195, 0.3749], ["Si", 0.6326, 0.3691, 0.3729], ["Si", 0.8766, 0.1239, 0.3732], ["Si", 0.6294, 0.869, 0.3722], ["Si", 0.8795, 0.6172, 0.3737], ["Si", 0.9979, 0.2483, 0.33], ["Si", 0.2488, 0.9973, 0.33], ["Si", 0.0015, 0.7494, 0.3323], ["Si", 0.2502, 0.4997, 0.3317], ["Si", 0.5001, 0.2487, 0.3314], ["Si", 0.7506, 0.9994, 0.3313], ["Si", 0.4998, 0.7467, 0.3311], ["Si", 0.7514, 0.4987, 0.3306], ["Si", 0.125, 0.125, 0.2892], ["Si", 0.375, 0.375, 0.2892], ["Si", 0.125, 0.625, 0.2892], ["Si", 0.375, 0.875, 0.2892], ["Si", 0.625, 0.125, 0.2892], ["Si", 0.875, 0.375, 0.2892], ["Si", 0.625, 0.625, 0.2892], ["Si", 0.875, 0.875, 0.2892], ["Si", 0.0, 0.0, 0.2479], ["Si", 0.25, 0.25, 0.2479], ["Si", 0.0, 0.5, 0.2479], ["Si", 0.25, 0.75, 0.2479], ["Si", 0.5, 0.0, 0.2479], ["Si", 0.75, 0.25, 0.2479], ["Si", 0.5, 0.5, 0.2479], ["Si", 0.75, 0.75, 0.2479], ["Si", 0.125, 0.375, 0.2066], ["Si", 0.375, 0.125, 0.2066], ["Si", 0.125, 0.875, 0.2066], ["Si", 0.375, 0.625, 0.2066], ["Si", 0.625, 0.375, 0.2066], ["Si", 0.875, 0.125, 0.2066], ["Si", 0.625, 0.875, 0.2066], ["Si", 0.875, 0.625, 0.2066], ["Si", 0.0, 0.25, 0.1653], ["Si", 0.25, 0.0, 0.1653], ["Si", 0.0, 0.75, 0.1653], ["Si", 0.25, 0.5, 0.1653], ["Si", 0.5, 0.25, 0.1653], ["Si", 0.75, 0.0, 0.1653], ["Si", 0.5, 0.75, 0.1653], ["Si", 0.75, 0.5, 0.1653], ["Si", 0.125, 0.125, 0.1239], ["Si", 0.375, 0.375, 0.1239], ["Si", 0.125, 0.625, 0.1239], ["Si", 0.375, 0.875, 0.1239], ["Si", 0.625, 0.125, 0.1239], ["Si", 0.875, 0.375, 0.1239], ["Si", 0.625, 0.625, 0.1239], ["Si", 0.875, 0.875, 0.1239], ["Si", 0.9998, 0.9986, 0.0822], ["Si", 0.2454, 0.2563, 0.0808], ["Si", 0.0014, 0.4998, 0.0807], ["Si", 0.2462, 0.752, 0.0822], ["Si", 0.4945, 0.0074, 0.0812], ["Si", 0.749, 0.2515, 0.0821], ["Si", 0.5005, 0.4998, 0.0828], ["Si", 0.7438, 0.7576, 0.0844], ["Si", 0.1239, 0.379, 0.0347], ["Si", 0.3705, 0.1348, 0.0381], ["Si", 0.1242, 0.8747, 0.0383], ["Si", 0.3718, 0.6258, 0.0431], ["Si", 0.6274, 0.3773, 0.0396], ["Si", 0.8753, 0.127, 0.042], ["Si", 0.6241, 0.8844, 0.0412], ["Si", 0.8693, 0.6335, 0.0449], ["Si", 0.0107, 0.2277, 0.9969], ["Si", 0.2257, 0.0254, 0.9975], ["Si", 0.965, 0.771, 0.001], ["Si", 0.2757, 0.4914, 0.9959], ["Si", 0.4826, 0.2793, 0.9966], ["Si", 0.7675, 0.9905, 0.9994], ["Si", 0.511, 0.7402, 0.0045], ["Si", 0.7291, 0.5364, 0.0027], ["O", 0.2338, 0.7213, 0.4603], ["Ta", 0.409, 0.476, 0.5693], ["O", 0.3642, 0.0791, 0.8714], ["O", 0.5812, 0.443, 0.6614], ["O", 0.4013, 0.596, 0.5274], ["O", 0.9575, 0.4132, 0.8114], ["O", 0.6817, 0.4343, 0.8521], ["O", 0.6597, 0.6731, 0.691], ["O", 0.6962, 0.2267, 0.6273], ["O", 0.0447, 0.7347, 0.536], ["O", 0.8075, 0.4403, 0.6905], ["O", 0.4711, 0.7015, 0.8009], ["O", 0.3148, 0.932, 0.8143], ["Sr", 0.6598, 0.7878, 0.8419], ["O", 0.0941, 0.0557, 0.8028], ["Ta", 0.8703, 0.0087, 0.7511], ["O", 0.7533, 0.9853, 0.7121], ["O", 0.6923, 0.9786, 0.6117], ["Sr", 0.7434, 0.3008, 0.9281], ["O", 0.1629, 0.3018, 0.7411], ["O", 0.7998, 0.9559, 0.8058], ["Ta", 0.7274, 0.1093, 0.8255], ["O", 0.5038, 0.9572, 0.7745], ["O", 0.4569, 0.7819, 0.9609], ["Sr", 0.2198, 0.7689, 0.9308], ["Ta", 0.5325, 0.2628, 0.6462], ["Sr", 0.4939, 0.2321, 0.4816], ["O", 0.0051, 0.1134, 0.7297], ["O", 0.1091, 0.116, 0.9841], ["O", 0.7872, 0.5133, 0.9576], ["O", 0.3945, 0.3428, 0.6199], ["Sr", 0.3297, 0.3987, 0.7048], ["Sr", 0.2801, 0.7621, 0.5519], ["O", 0.9005, 0.5348, 0.8802], ["Sr", 0.8059, 0.8215, 0.6562], ["O", 0.9423, 0.2562, 0.9544], ["O", 0.3451, 0.347, 0.538], ["Ta", 0.8489, 0.6594, 0.9151], ["O", 0.5927, 0.0029, 0.8521], ["Sr", 0.884, 0.2946, 0.5114], ["O", 0.2826, 0.9742, 0.9561], ["Ta", 0.2996, 0.6437, 0.8376], ["O", 0.8552, 0.5139, 0.5326], ["Sr", 0.4971, 0.0103, 0.935], ["O", 0.1467, 0.649, 0.862], ["O", 0.3277, 0.4772, 0.8379], ["Ta", 0.1742, 0.1394, 0.7564], ["Sr", 0.7758, 0.4407, 0.6166], ["O", 0.6822, 0.676, 0.905], ["Ta", 0.1904, 0.0615, 0.8531], ["O", 0.8109, 0.1728, 0.7789], ["Sr", 0.6277, 0.6287, 0.5082], ["O", 0.2354, 0.7238, 0.7866], ["O", 0.8197, 0.6922, 0.5948], ["Sr", 0.9271, 0.3388, 0.7417], ["O", 0.4572, 0.836, 0.5976], ["O", 0.8758, 0.8872, 0.9863], ["O", 0.3143, 0.1669, 0.7964], ["O", 0.2495, 0.5554, 0.9525], ["Sr", 0.744, 0.9817, 0.4799], ["O", 0.7263, 0.0441, 0.9557], ["O", 0.043, 0.5466, 0.6018], ["O", 0.8834, 0.8034, 0.8869], ["Ta", 0.4481, 0.0619, 0.8197], ["Sr", 0.0096, 0.7972, 0.8208], ["O", 0.3054, 0.5816, 0.6019], ["Sr", 0.519, 0.4097, 0.8025], ["O", 0.2366, 0.5816, 0.6815], ["O", 0.5794, 0.476, 0.5718], ["O", 0.7796, 0.7625, 0.459], ["O", 0.0515, 0.5197, 0.4555], ["O", 0.2933, 0.2776, 0.4524], ["Sr", 0.0095, 0.7464, 0.4621], ["O", 0.9688, 0.8735, 0.7457], ["O", 0.2569, 0.0478, 0.7187], ["Ta", 0.9415, 0.6275, 0.5634], ["O", 0.5462, 0.0404, 0.4506], ["Sr", 0.441, 0.6856, 0.6566], ["O", 0.5384, 0.232, 0.954], ["O", 0.8231, 0.6675, 0.8135], ["O", 0.6254, 0.622, 0.4266], ["O", 0.8018, 0.0898, 0.5446], ["Ta", 0.3811, 0.8159, 0.7715], ["Sr", 0.0986, 0.4187, 0.8726], ["Ta", 0.5642, 0.9457, 0.5734], ["O", 0.3885, 0.3933, 0.9842], ["O", 0.3885, 0.7113, 0.8798], ["Sr", 0.275, 0.4924, 0.4719], ["O", 0.1183, 0.9329, 0.8794], ["Sr", 0.5121, 0.0112, 0.7009], ["O", 0.9591, 0.967, 0.4545], ["Ta", 0.813, 0.5, 0.8215], ["O", 0.4969, 0.4549, 0.4583], ["O", 0.1169, 0.1919, 0.8768], ["Ta", 0.8252, 0.1198, 0.5997], ["Ta", 0.1422, 0.6476, 0.6407], ["O", 0.9395, 0.0237, 0.6281], ["O", 0.5019, 0.4928, 0.7357], ["O", 0.9048, 0.2695, 0.5879], ["Sr", 0.944, 0.0353, 0.92], ["O", 0.6111, 0.6282, 0.9923], ["O", 0.7321, 0.4714, 0.7683], ["Ta", 0.6602, 0.5135, 0.7105], ["O", 0.0108, 0.7223, 0.6661], ["O", 0.6276, 0.8503, 0.5326], ["Sr", 0.0964, 0.9316, 0.6789], ["O", 0.5716, 0.1922, 0.8092], ["O", 0.3853, 0.8751, 0.4266], ["Sr", 0.3174, 0.1693, 0.581], ["O", 0.9846, 0.702, 0.9568], ["O", 0.4765, 0.0695, 0.5455], ["O", 0.3973, 0.8135, 0.7155], ["O", 0.4682, 0.1068, 0.6308], ["O", 0.1237, 0.1249, 0.4272], ["O", 0.2112, 0.7976, 0.6265], ["O", 0.8061, 0.1593, 0.8709], ["Sr", 0.4918, 0.5768, 0.9273], ["O", 0.8839, 0.3676, 0.4302], ["O", 0.7301, 0.2226, 0.4616], ["O", 0.4995, 0.2344, 0.7001]]}, "definitions": "The barrier for holes is the channel's valence edge less the insulator's, and that for electrons is the insulator's conduction edge less the channel's. By our own rule, the glass's valence edge passes over one filled level for every 20 anions, which in oxides usually puts it 0.2 to 0.7 eV under the highest, and with nitrogen can put it further. Its conduction edge passes over up to as many empty levels that are spread over fewer than ten atoms.", "run_times": ["r²SCAN and HSE06 on the channel's crystal in our DFT code (8 atoms): 26 s on 16 vCPUs (Intel Xeon).", "melt, quench and vibrations of the glass with PET-MAD, 6 runs (104 atoms): 2,223 to 2,954 s each on 4 vCPUs (AMD EPYC).", "r²SCAN relaxation of the glass in our DFT code, 6 runs (104 atoms): 167 to 684 s each on 16 vCPUs (AMD EPYC).", "levels of the glass in our DFT code, once with HSE06 and twice with dielectric-dependent PBE0, 6 runs (104 atoms): 292 to 450 s each on 16 vCPUs (AMD EPYC).", "melt and quench of the insulator on the channel with PET-MAD, 10 runs (208 atoms): 843 to 2,215 s each on 16 vCPUs (AMD EPYC, Intel Xeon).", "r²SCAN relaxation of the stack in our DFT code, 10 runs (208 atoms): 135 to 441 s each on 16 vCPUs (AMD EPYC, Intel Xeon)."]}